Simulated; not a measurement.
{"formula": "InGaS2", "space_group": "I4/mcm", "property": "orbital make-up of the electronic states", "method": {"name": "r²SCAN, with Löwdin's projections of the states", "program": "our DFT code", "known_error": "In our tests on 61 crystals, our DFT code and VASP agreed within 0.05 eV on a centre and 1 point on a share nine times in ten, but another choice of orbitals often changes a share by 10 to 60% of itself, and typically moves a centre by 0.1 eV, or by 0.3 for an early metal's d and 0.7 for a metal's p."}, "notes": ["Our DFT code projects the states on free atoms' orbitals, made orthogonal by Löwdin's method, and our own script averages over energy, so counts and shares are approximate.", "A shell's centre is the mean energy of the middle 80% of its filled states, over all its element's atoms, and its marks are the means around their 10% and 90% points. Its count includes its share of the bonds, so a formally empty shell has one too.", "Energies are from the valence-band top, and states are counted down to −17 eV. A shell may have gaps between its marks, so its centre is a mean and needn't be a level. Weight in a distant band can pull a mark far out, and the centre too.", "The shares of the highest filled and the lowest empty state are means over any states that are degenerate with them. Those within 0.3 eV can differ, since a flatter band nearby can outweigh that state.", "The rest of the states lies in shells that aren't named, such as most elements' outer s, or in no orbital, as between the atoms.", "These states are calculated without spin–orbit coupling, which would split In 5p."], "caution": "The crystal's structure or ground state is in some doubt; see the notes after the results.", "values": {"filled_shells": {"In 5s": {"electrons_per_atom": 1.6, "centre_eV": -3.28, "lower_mark_eV": -6.2, "upper_mark_eV": -0.7}, "In 5p": {"electrons_per_atom": 1.1, "centre_eV": null, "lower_mark_eV": null, "upper_mark_eV": -1.8}, "Ga 4s": {"electrons_per_atom": 0.9, "centre_eV": -7.77, "lower_mark_eV": -14.0, "upper_mark_eV": -4.7}, "Ga 4p": {"electrons_per_atom": 1.7, "centre_eV": null, "lower_mark_eV": null, "upper_mark_eV": -2.3}, "S 3p": {"electrons_per_atom": 4.6, "centre_eV": -2.92, "lower_mark_eV": -5.9, "upper_mark_eV": -1.2}}, "shares_within_0.3_eV_of_the_valence_band_top_percent": {"S 3p": 66, "In 5s": 30, "In 5p": 2, "the rest": 2}, "shares_within_0.3_eV_of_the_conduction_band_bottom_percent": {"In 5p": 75, "S 3p": 6, "In 5s": 3, "Ga 4p": 3, "Ga 4s": 1, "the rest": 12}, "shares_of_the_highest_filled_state_percent": {"S 3p": 68, "In 5s": 29, "In 5p": 2, "the rest": 1}, "shares_of_the_lowest_empty_state_percent": {"In 5p": 81, "Ga 4p": 3, "S 3p": 3, "the rest": 13}}, "structure": {"cell": {"a": 7.855, "c": 6.088}, "sites": [["In", "4a", 0, 0, 0.25], ["Ga", "4b", 0, 0.5, 0.25], ["S", "8h", 0.1553, 0.6553, 0]], "relaxed_in": "r²SCAN", "starting_structure": "a calculated one from the Alexandria database"}, "ground_state": {"method": "r²SCAN", "program": "our DFT code", "energy_above_hull_meV_per_atom": 95, "magnetic_order": "none"}, "notes_on_the_results": {"notes": ["Part of In 5p lies far down, among the s bands, which pull its lower mark down to −12.0 eV, and can pull its centre too, which comes out at −4.34 eV, so neither is given as a value.", "Part of Ga 4p lies far down, among the s bands, which pull its lower mark down to −13.3 eV, and can pull its centre too, which comes out at −6.73 eV, so neither is given as a value.", "The remaining notes are on the crystal's structure and ground state.", "Another structure of this formula, one from Alexandria in space group I4/mcm too but with its atoms arranged differently, lies 76 meV per atom below the crystal.", "In r²SCAN, a gap as narrow as this crystal's is often half the real one, or less."]}, "run_times": {"this_property": ["Our DFT code, r²SCAN single point with density of states (8 atoms, 6×6×6 k-mesh, 12×12×12 k-mesh for the density of states): 11 s on 16 vCPUs (Intel Xeon)."]}}